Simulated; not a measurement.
{"material": "amorphous Hf₆₇Si₂₆Zr₇ oxide", "family": "amorphous high-κ oxides", "design": {"base": "Hf", "second": "Zr", "second_percent": 7, "third": "Si", "third_percent": 26, "fourth": null, "fourth_percent": 0, "nitrogen": 0}, "nominal_atomic_percent": {"Hf": 22.33, "O": 66.67, "Si": 8.67, "Zr": 2.33}, "method": "One cell of this glass, which learned potentials quenched from the melt and DFT then relaxed. One cell's values scatter about the glass's. Springs kept the hot anions from pairing. So fast a quench leaves more disorder than a real glass has, and the composition may really crystallise or unmix. VASP then calculated the cells in r²SCAN+rVV10 at one k-point, without spin. A cell counts as relaxed if no force is over 0.15 eV/Å. A learned potential proposes how the ions follow a strain or a field, and directions in which it slides are pinned. That can leave one cell's modulus a fifth too high. The moduli are Voigt's averages, an upper bound. Neighbours are counted within 1.32 times the cation's usual distance to its three nearest anions, and their means are over the cations. The mean bond length averages each kind of bond's median. The formation energy is from the elements' crystals and molecules, whose runs had their own cutoff and k-meshes, with no correction. The electrons' responses are plain r²SCAN's. The spectrum is of independent electrons on a finer mesh, with the empty bands raised by HSE06's shift. Tauc's line is fitted where α is 30,000 to 200,000 per cm, and no gap is given where it ends well below the cells' lowest transitions. The index is at 633 nm, from ε∞ in a finite field, with that spectrum's dispersion.", "check_against_measurements": {"summary": "Against measurements on dense films and bulk glasses of oxides and oxynitrides, this method's mean error, and its root-mean-square error in a change, were: density 1% low and 5% (45 cases); Young's modulus 18% low and 21% (29 cases); index 1% high and 3% (34 cases); dielectric constant κ 3% low and 37% (76 cases); Tauc gap 13% low and 23% (31 cases, and 1 with no value). Over amorphous materials of all sorts, they were 1% high and 2% for 50 bond lengths, and 1% high and 13% for 53 coordination numbers. No formation energy or thermal conductivity was compared.", "properties": {"density": {"bar": "met", "least_change_taken_as_resolved": "12%"}, "Young's modulus": {"bar": "missed, with an error in a change of 21% (23% among films), against a bar of 11% and 64% for predicting no change", "least_change_taken_as_resolved": "26%"}, "refractive index": {"bar": "missed, with an error in a change of 4.1% among films, against a bar of 3.5% and 19% for predicting no change", "least_change_taken_as_resolved": "7%"}, "dielectric constant κ": {"bar": "missed, with an error in a change of 37% (45% among films), against a bar of 15% and 90% for predicting no change", "least_change_taken_as_resolved": "57%"}, "Tauc gap": {"bar": "missed, with an error in a change of 23%, against a bar of 9% and 39% for predicting no change", "least_change_taken_as_resolved": "26%"}, "mean bond length": {"bar": "missed, with an error in a change of 2.7% among films, against a bar of 2% and 22% for predicting no change", "least_change_taken_as_resolved": "4%"}, "mean coordination number": {"bar": "missed, with an error in a change of 13% (15% among films), against a bar of 10% and 69% for predicting no change", "least_change_taken_as_resolved": "17%"}}}, "atoms_in_the_cell": {"Hf": 22, "O": 66, "Si": 8, "Zr": 3}, "density_g_per_cm3": 7.389, "youngs_modulus_gpa": 146.422, "mean_coordination": 5.818, "mean_bond_length_angstrom": 2.029, "formation_energy_ev_per_atom": -3.51, "static_dielectric_constant": 15.009, "refractive_index": 1.97, "tauc_gap_ev": 5.56, "bulk_modulus_gpa": 116.927, "shear_modulus_gpa": 56.696, "electronic_dielectric_constant": 3.781, "hse06_gap_between_levels_at_gamma_ev": 5.253, "failures": [], "structure_from_the_learned_potential": {"cubic_cell_side_angstrom": 10.742, "positions_angstrom": {"Hf": [[0.235, 0.777, 8.257], [1.097, 6.784, 6.752], [0.542, 0.912, 4.067], [2.974, 5.843, 3.611], [5.806, 6.99, 2.835], [6.556, 8.777, 6.457], [7.036, 0.231, 8.996], [8.085, 9.198, 3.636], [4.246, 5.4, 0.103], [9.326, 8.225, 9.167], [0.805, 8.384, 3.649], [1.425, 3.905, 8.769], [3.794, 9.055, 4.677], [9.753, 3.568, 1.478], [6.461, 8.582, 0.233], [3.694, 1.838, 9.621], [0.753, 6.183, 0.64], [9.494, 0.525, 0.671], [8.474, 5.863, 6.484], [8.787, 2.998, 9.001], [9.6, 9.53, 6.246], [3.668, 8.692, 8.688]], "O": [[4.493, 2.208, 7.462], [8.297, 4.172, 10.638], [4.478, 8.627, 6.574], [1.853, 1.875, 8.751], [5.114, 4.83, 7.15], [4.577, 10.316, 3.305], [3.511, 10.72, 8.221], [6.07, 8.402, 4.419], [2.044, 7.981, 7.891], [7.797, 10.182, 5.38], [0.039, 2.69, 4.791], [6.302, 5.131, 1.319], [2.935, 1.977, 0.74], [8.222, 3.171, 2.618], [3.891, 0.422, 5.574], [1.037, 3.875, 1.637], [10.53, 9.479, 8.119], [3.472, 4.358, 1.887], [7.275, 8.175, 2.079], [1.912, 5.091, 7.38], [0.909, 9.333, 1.797], [0.227, 4.865, 10.001], [2.438, 2.114, 3.231], [8.321, 9.579, 10.465], [0.221, 7.968, 10.488], [7.974, 0.089, 2.364], [7.455, 4.344, 5.356], [1.946, 9.994, 4.237], [10.429, 1.413, 2.292], [10.488, 2.892, 7.98], [9.098, 0.86, 8.965], [5.843, 10.291, 0.987], [9.517, 5.747, 1.396], [0.098, 8.138, 5.574], [9.821, 6.824, 7.82], [7.241, 2.094, 8.04], [10.054, 4.864, 3.526], [5.1, 7.228, 0.848], [6.701, 6.856, 7.434], [2.328, 7.293, 5.013], [5.826, 1.92, 2.337], [8.275, 7.748, 5.608], [7.97, 4.48, 7.842], [6.054, 5.111, 9.586], [10.023, 2.343, 10.687], [5.608, 2.624, 4.838], [5.474, 1.177, 9.769], [7.783, 6.9, 10.299], [2.567, 6.309, 0.059], [5.975, 0.019, 7.145], [5.003, 5.336, 3.763], [1.36, 6.648, 2.575], [7.631, 5.912, 3.395], [0.425, 10.616, 10.351], [1.779, 4.621, 4.577], [5.767, 9.144, 9.166], [3.407, 3.886, 9.679], [0.058, 0.471, 6.238], [10.028, 9.986, 4.034], [2.678, 9.19, 10.381], [9.596, 7.643, 3.216], [10.349, 5.212, 5.941], [4.395, 6.731, 8.932], [7.626, 1.366, 0.272], [8.082, 9.26, 7.818], [3.9, 7.652, 3.165]], "Si": [[1.198, 9.306, 0.218], [9.16, 6.114, 2.941], [5.581, 5.941, 8.183], [6.701, 0.794, 1.519], [0.218, 4.269, 4.764], [4.464, 0.636, 7.071], [2.425, 3.049, 1.826], [7.254, 5.396, 10.722]], "Zr": [[6.65, 3.914, 3.488], [6.256, 3.289, 6.729], [4.337, 1.377, 3.749]]}}, "structure_relaxed_by_dft": {"cubic_cell_side_angstrom": 10.719, "positions_angstrom": {"Hf": [[0.257, 0.775, 8.22], [1.091, 6.771, 6.733], [0.534, 0.911, 4.066], [2.958, 5.841, 3.609], [5.78, 6.997, 2.849], [6.53, 8.769, 6.471], [7.044, 0.236, 8.981], [8.064, 9.191, 3.639], [4.255, 5.374, 0.115], [9.323, 8.206, 9.155], [0.787, 8.371, 3.628], [1.44, 3.89, 8.729], [3.783, 9.034, 4.68], [9.725, 3.53, 1.481], [6.467, 8.547, 0.228], [3.688, 1.823, 9.614], [0.757, 6.127, 0.634], [9.518, 0.507, 0.669], [8.434, 5.856, 6.469], [8.796, 2.988, 8.975], [9.575, 9.504, 6.235], [3.661, 8.659, 8.69]], "O": [[4.485, 2.204, 7.451], [8.289, 4.137, 10.621], [4.451, 8.612, 6.59], [1.874, 1.867, 8.707], [5.105, 4.822, 7.119], [4.605, 10.289, 3.309], [3.504, 10.686, 8.225], [6.026, 8.368, 4.447], [2.026, 7.944, 7.915], [7.765, 10.169, 5.382], [0.008, 2.682, 4.791], [6.291, 5.098, 1.32], [2.908, 1.963, 0.749], [8.185, 3.165, 2.615], [3.851, 0.414, 5.569], [1.04, 3.914, 1.599], [10.517, 9.456, 8.086], [3.478, 4.335, 1.901], [7.247, 8.169, 2.092], [1.916, 5.077, 7.337], [0.785, 9.39, 1.781], [0.217, 4.865, 9.925], [2.395, 2.112, 3.231], [8.319, 9.553, 10.444], [0.239, 7.941, 10.468], [7.958, 0.098, 2.364], [7.433, 4.34, 5.345], [1.943, 9.977, 4.187], [10.389, 1.454, 2.289], [10.489, 2.88, 7.941], [9.096, 0.853, 8.931], [5.853, 10.271, 0.954], [9.49, 5.725, 1.378], [0.106, 8.122, 5.549], [9.794, 6.826, 7.788], [7.246, 2.084, 8.017], [10.027, 4.85, 3.508], [5.098, 7.205, 0.853], [6.688, 6.848, 7.429], [2.339, 7.288, 5.018], [5.802, 1.919, 2.312], [8.262, 7.749, 5.592], [7.952, 4.477, 7.84], [6.051, 5.091, 9.567], [10.038, 2.324, 10.648], [5.597, 2.604, 4.824], [5.478, 1.19, 9.749], [7.78, 6.875, 10.279], [2.578, 6.296, 0.09], [5.957, 0.022, 7.133], [4.98, 5.339, 3.765], [1.347, 6.656, 2.568], [7.602, 5.904, 3.388], [0.45, 10.6, 10.284], [1.758, 4.617, 4.565], [5.761, 9.106, 9.14], [3.414, 3.875, 9.663], [0.088, 0.462, 6.202], [9.991, 9.966, 4.029], [2.69, 9.169, 10.405], [9.565, 7.631, 3.201], [10.307, 5.213, 5.928], [4.383, 6.704, 8.927], [7.647, 1.365, 0.263], [8.067, 9.242, 7.816], [3.869, 7.647, 3.146]], "Si": [[1.19, 9.289, 0.22], [9.131, 6.102, 2.922], [5.569, 5.92, 8.168], [6.699, 0.803, 1.502], [0.199, 4.258, 4.76], [4.442, 0.63, 7.061], [2.407, 3.05, 1.829], [7.253, 5.368, 10.706]], "Zr": [[6.617, 3.906, 3.474], [6.241, 3.266, 6.715], [4.318, 1.371, 3.733]]}}, "run_times": ["melt and quench on the learned potential PET-MAD-S 1.6, 6 runs (99 to 102 atoms): 4,105 to 4,655 s each on 4 vCPUs (Intel Xeon).", "r²SCAN+rVV10 relaxation in VASP, 6 runs (99 to 102 atoms): 333 to 1,323 s each on 16 vCPUs (AMD EPYC, Intel Xeon).", "r²SCAN response to a field in VASP, 4 runs (99 to 102 atoms): 865 to 2,069 s each on 16 vCPUs (AMD EPYC, Intel Xeon).", "r²SCAN+rVV10 force constants in VASP, 4 runs (99 to 102 atoms): 482 to 762 s each on 16 vCPUs (AMD EPYC, Intel Xeon).", "r²SCAN+rVV10 elastic constants in VASP, 6 runs (99 to 102 atoms): 737 to 1,438 s each on 16 vCPUs (AMD EPYC, Intel Xeon).", "HSE06 levels in VASP, 4 runs (99 to 102 atoms): 147 to 287 s each on 16 vCPUs (AMD EPYC, Intel Xeon).", "r²SCAN optical spectrum in VASP, 4 runs (99 to 102 atoms): 454 to 1,005 s each on 16 vCPUs (AMD EPYC, Intel Xeon).", "r²SCAN response to a field in VASP (again, by damped steps, as the Born charges had missed their sum rule) (99 atoms): 2,110 s on 16 vCPUs (Intel Xeon)."]}